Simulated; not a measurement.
{"material": "amorphous Zn₀.₈Zr₀.₂O₁.₂ on GaN", "family": "amorphous insulators on GaN and silicon carbide", "design": {"channel": "GaN", "host": "Zn", "guest": "Zr", "share": 0.2, "nitrogen": 0}, "what": "one periodic stack of amorphous Zn₀.₈Zr₀.₂O₁.₂ and GaN(0001), with two interfaces", "formula": "Ga120Zn48Zr12H18N120O81", "method": "Quenched from the melt with the learned potential PET-MAD, and partly relaxed in r²SCAN with the channel's inner planes held. The barriers use this stack's line-up, HSE06 edges for the channel, and dielectric-dependent PBE0 edges for the vibrating glass. The channel is two mirrored halves, whose backs are capped with hydrogen and face each other across a gap.", "check_against_measurements": {"summary": "Barriers for holes were compared with 18 photoemission values from three groups, mostly of simple oxides on GaN. A change of insulator within one group's values was 0.63 eV off, against 1.03 eV for predicting no change, but among the metal oxides alone it was hardly better than predicting no change. Barriers for electrons failed the same check (1.6 eV off, no better than no change), and oxynitrides, the interface's own dipole and the other properties are unchecked.", "properties": {"barrier for holes": {"bar": "missed, with an error in a change of 0.63 eV, where 0.5 was allowed and predicting no change gives 1.03", "least_change_taken_as_resolved": "0.65 eV"}}, "failed": {"barrier for electrons": "an error in a change of 1.63 eV, against a bar of 0.50 and 1.60 for predicting no change"}}, "known_limit": "Against 12 measured cases on GaN and SiC, ten of this method's conduction edges were within about 0.8 eV, as often high as low. MgO's was about 3 eV too low, and that of an oxide of Al and Ti 1.5 eV too high. So a change in the barrier for electrons between insulators was no better than predicting none.", "caveats": ["By our own rule, a cell is partly crystallised if its cations' strongest Bragg peak is over half a perfect crystal's. Glassy ones have 0.15 to 0.4 of it, and some lie between.", "The hybrid's gaps of these glasses can miss those of real films by about 2 eV either way. Silica's is 9.9 eV against a measured 8.9 (Afanas'ev and Stesmans, 2000), and MgO's barriers on GaN are 2.3 eV for holes and 0.1 for electrons, against a measured 1.2 and 2.8 (Supardan and colleagues, 2019)."], "against_photoemission": "This very pair wasn't compared. In the check's ZnO on GaN, the barrier for holes is 0.71 eV below one group's measured value. This design may miss by another amount.", "quench_ps": 15.0, "partly_crystallised": false, "strongest_bragg_peak_of_the_cations": 0.393, "barriers_ev": {"electrons": 0.02, "holes": 0.66}, "r2scan_gap_at_one_k_point_ev": 1.847, "largest_force_left_ev_angstrom": 0.107, "structure_from_learned_potential": {"lattice_angstrom": [[9.567, 5.524, 0.0], [-9.567, 5.524, 0.0], [0.0, 0.0, 46.853]], "sites_fractional": [["Ga", 0.0001, 0.5014, 0.5995], ["Ga", 0.1649, 0.8332, 0.5972], ["Ga", 0.9989, 0.9985, 0.5996], ["Ga", 0.1655, 0.3327, 0.6], ["Ga", 0.3328, 0.6654, 0.5982], ["Ga", 0.3317, 0.1643, 0.5989], ["Ga", 0.497, 0.4997, 0.5979], ["Ga", 0.6652, 0.8324, 0.5997], ["Ga", 0.4992, 0.0, 0.5989], ["Ga", 0.6679, 0.3339, 0.5989], ["Ga", 0.8325, 0.6643, 0.5999], ["Ga", 0.8302, 0.1638, 0.5977], ["N", 0.1664, 0.6663, 0.585], ["N", 0.333, 0.9993, 0.5848], ["N", 0.1651, 0.1654, 0.5856], ["N", 0.3302, 0.4981, 0.5847], ["N", 0.5003, 0.8334, 0.5853], ["N", 0.4992, 0.3325, 0.5857], ["N", 0.6667, 0.6666, 0.5857], ["N", 0.8321, 0.9972, 0.5853], ["N", 0.6644, 0.1664, 0.5848], ["N", 0.8333, 0.5001, 0.5851], ["N", 0.9967, 0.8315, 0.5852], ["N", 0.9986, 0.333, 0.5858], ["Ga", 0.1665, 0.6663, 0.5434], ["Ga", 0.3337, 0.0002, 0.5433], ["Ga", 0.1664, 0.1666, 0.5439], ["Ga", 0.3326, 0.4994, 0.5433], ["Ga", 0.5004, 0.8335, 0.5436], ["Ga", 0.5, 0.333, 0.5437], ["Ga", 0.6672, 0.6671, 0.5438], ["Ga", 0.8333, 0.9992, 0.5436], ["Ga", 0.6662, 0.1667, 0.5434], ["Ga", 0.8335, 0.5002, 0.5437], ["Ga", 0.9991, 0.8331, 0.5435], ["Ga", 0.0003, 0.3337, 0.5439], ["N", 0.0, 0.5, 0.5298], ["N", 0.1667, 0.8333, 0.5298], ["N", 0.0, 0.0, 0.5298], ["N", 0.1667, 0.3333, 0.5298], ["N", 0.3333, 0.6667, 0.5298], ["N", 0.3333, 0.1667, 0.5298], ["N", 0.5, 0.5, 0.5298], ["N", 0.6667, 0.8333, 0.5298], ["N", 0.5, 0.0, 0.5298], ["N", 0.6667, 0.3333, 0.5298], ["N", 0.8333, 0.6667, 0.5298], ["N", 0.8333, 0.1667, 0.5298], ["Ga", 0.0, 0.5, 0.488], ["Ga", 0.1667, 0.8333, 0.488], ["Ga", 0.0, 0.0, 0.488], ["Ga", 0.1667, 0.3333, 0.488], ["Ga", 0.3333, 0.6667, 0.488], ["Ga", 0.3333, 0.1667, 0.488], ["Ga", 0.5, 0.5, 0.488], ["Ga", 0.6667, 0.8333, 0.488], ["Ga", 0.5, 0.0, 0.488], ["Ga", 0.6667, 0.3333, 0.488], ["Ga", 0.8333, 0.6667, 0.488], ["Ga", 0.8333, 0.1667, 0.488], ["N", 0.1667, 0.6667, 0.4743], ["N", 0.3333, 1.0, 0.4743], ["N", 0.1667, 0.1667, 0.4743], ["N", 0.3333, 0.5, 0.4743], ["N", 0.5, 0.8333, 0.4743], ["N", 0.5, 0.3333, 0.4743], ["N", 0.6667, 0.6667, 0.4743], ["N", 0.8333, 1.0, 0.4743], ["N", 0.6667, 0.1667, 0.4743], ["N", 0.8333, 0.5, 0.4743], ["N", 0.0, 0.8333, 0.4743], ["N", 1.0, 0.3333, 0.4743], ["Ga", 0.1667, 0.6667, 0.4325], ["Ga", 0.3333, 1.0, 0.4325], ["Ga", 0.1667, 0.1667, 0.4325], ["Ga", 0.3333, 0.5, 0.4325], ["Ga", 0.5, 0.8333, 0.4325], ["Ga", 0.5, 0.3333, 0.4325], ["Ga", 0.6667, 0.6667, 0.4325], ["Ga", 0.8333, 1.0, 0.4325], ["Ga", 0.6667, 0.1667, 0.4325], ["Ga", 0.8333, 0.5, 0.4325], ["Ga", 0.0, 0.8333, 0.4325], ["Ga", 1.0, 0.3333, 0.4325], ["N", 0.0, 0.5, 0.4189], ["N", 0.1667, 0.8333, 0.4189], ["N", 0.0, 0.0, 0.4189], ["N", 0.1667, 0.3333, 0.4189], ["N", 0.3333, 0.6667, 0.4189], ["N", 0.3333, 0.1667, 0.4189], ["N", 0.5, 0.5, 0.4189], ["N", 0.6667, 0.8333, 0.4189], ["N", 0.5, 0.0, 0.4189], ["N", 0.6667, 0.3333, 0.4189], ["N", 0.8333, 0.6667, 0.4189], ["N", 0.8333, 0.1667, 0.4189], ["Ga", 0.0, 0.5, 0.3771], ["Ga", 0.1667, 0.8333, 0.3771], ["Ga", 0.0, 0.0, 0.3771], ["Ga", 0.1667, 0.3333, 0.3771], ["Ga", 0.3333, 0.6667, 0.3771], ["Ga", 0.3333, 0.1667, 0.3771], ["Ga", 0.5, 0.5, 0.3771], ["Ga", 0.6667, 0.8333, 0.3771], ["Ga", 0.5, 0.0, 0.3771], ["Ga", 0.6667, 0.3333, 0.3771], ["Ga", 0.8333, 0.6667, 0.3771], ["Ga", 0.8333, 0.1667, 0.3771], ["N", 0.1667, 0.6667, 0.3635], ["N", 0.3333, 1.0, 0.3635], ["N", 0.1667, 0.1667, 0.3635], ["N", 0.3333, 0.5, 0.3635], ["N", 0.5, 0.8333, 0.3635], ["N", 0.5, 0.3333, 0.3635], ["N", 0.6667, 0.6667, 0.3635], ["N", 0.8333, 1.0, 0.3635], ["N", 0.6667, 0.1667, 0.3635], ["N", 0.8333, 0.5, 0.3635], ["N", 0.0, 0.8333, 0.3635], ["N", 1.0, 0.3333, 0.3635], ["H", 0.3333, 1.0, 0.3417], ["H", 0.1667, 0.1667, 0.3417], ["H", 0.3333, 0.5, 0.3417], ["H", 0.5, 0.8333, 0.3417], ["H", 0.6667, 0.6667, 0.3417], ["H", 0.6667, 0.1667, 0.3417], ["H", 0.8333, 0.5, 0.3417], ["H", 0.0, 0.8333, 0.3417], ["H", 1.0, 0.3333, 0.3417], ["Ga", 0.002, 0.5011, 0.0007], ["Ga", 0.1664, 0.8338, 0.0008], ["Ga", 0.0008, 0.0046, 0.0006], ["Ga", 0.1695, 0.336, 0.0013], ["Ga", 0.3366, 0.669, 0.998], ["Ga", 0.3359, 0.1682, 0.0002], ["Ga", 0.5012, 0.5, 0.0005], ["Ga", 0.6676, 0.8357, 0.0014], ["Ga", 0.5009, 0.9999, 0.9998], ["Ga", 0.6691, 0.3356, 0.9991], ["Ga", 0.8363, 0.6694, 0.001], ["Ga", 0.834, 0.1682, 0.0001], ["N", 0.1698, 0.6673, 0.0132], ["N", 0.3345, 0.001, 0.0136], ["N", 0.1701, 0.169, 0.0139], ["N", 0.3362, 0.504, 0.0134], ["N", 0.4992, 0.8333, 0.0138], ["N", 0.5027, 0.334, 0.0136], ["N", 0.6683, 0.6676, 0.0138], ["N", 0.8338, 0.003, 0.0142], ["N", 0.6674, 0.1687, 0.013], ["N", 0.8347, 0.5012, 0.0136], ["N", 0.0008, 0.8367, 0.0141], ["N", 0.0004, 0.3339, 0.014], ["Ga", 0.1677, 0.6667, 0.0551], ["Ga", 0.3338, 0.0003, 0.0553], ["Ga", 0.1674, 0.1669, 0.0555], ["Ga", 0.334, 0.5013, 0.0552], ["Ga", 0.4993, 0.833, 0.0553], ["Ga", 0.5006, 0.3333, 0.0553], ["Ga", 0.6669, 0.6667, 0.0555], ["Ga", 0.8336, 0.0007, 0.0557], ["Ga", 0.6667, 0.167, 0.055], ["Ga", 0.8333, 0.4998, 0.0554], ["Ga", 0.0002, 0.8339, 0.0556], ["Ga", 0.9998, 0.3331, 0.0556], ["N", 0.0, 0.5, 0.0691], ["N", 0.1667, 0.8333, 0.0691], ["N", 0.0, 0.0, 0.0691], ["N", 0.1667, 0.3333, 0.0691], ["N", 0.3333, 0.6667, 0.0691], ["N", 0.3333, 0.1667, 0.0691], ["N", 0.5, 0.5, 0.0691], ["N", 0.6667, 0.8333, 0.0691], ["N", 0.5, 0.0, 0.0691], ["N", 0.6667, 0.3333, 0.0691], ["N", 0.8333, 0.6667, 0.0691], ["N", 0.8333, 0.1667, 0.0691], ["Ga", 0.0, 0.5, 0.1109], ["Ga", 0.1667, 0.8333, 0.1109], ["Ga", 0.0, 0.0, 0.1109], ["Ga", 0.1667, 0.3333, 0.1109], ["Ga", 0.3333, 0.6667, 0.1109], ["Ga", 0.3333, 0.1667, 0.1109], ["Ga", 0.5, 0.5, 0.1109], ["Ga", 0.6667, 0.8333, 0.1109], ["Ga", 0.5, 0.0, 0.1109], ["Ga", 0.6667, 0.3333, 0.1109], ["Ga", 0.8333, 0.6667, 0.1109], ["Ga", 0.8333, 0.1667, 0.1109], ["N", 0.1667, 0.6667, 0.1245], ["N", 0.3333, 1.0, 0.1245], ["N", 0.1667, 0.1667, 0.1245], ["N", 0.3333, 0.5, 0.1245], ["N", 0.5, 0.8333, 0.1245], ["N", 0.5, 0.3333, 0.1245], ["N", 0.6667, 0.6667, 0.1245], ["N", 0.8333, 1.0, 0.1245], ["N", 0.6667, 0.1667, 0.1245], ["N", 0.8333, 0.5, 0.1245], ["N", 0.0, 0.8333, 0.1245], ["N", 1.0, 0.3333, 0.1245], ["Ga", 0.1667, 0.6667, 0.1663], ["Ga", 0.3333, 1.0, 0.1663], ["Ga", 0.1667, 0.1667, 0.1663], ["Ga", 0.3333, 0.5, 0.1663], ["Ga", 0.5, 0.8333, 0.1663], ["Ga", 0.5, 0.3333, 0.1663], ["Ga", 0.6667, 0.6667, 0.1663], ["Ga", 0.8333, 1.0, 0.1663], ["Ga", 0.6667, 0.1667, 0.1663], ["Ga", 0.8333, 0.5, 0.1663], ["Ga", 0.0, 0.8333, 0.1663], ["Ga", 1.0, 0.3333, 0.1663], ["N", 0.0, 0.5, 0.18], ["N", 0.1667, 0.8333, 0.18], ["N", 0.0, 0.0, 0.18], ["N", 0.1667, 0.3333, 0.18], ["N", 0.3333, 0.6667, 0.18], ["N", 0.3333, 0.1667, 0.18], ["N", 0.5, 0.5, 0.18], ["N", 0.6667, 0.8333, 0.18], ["N", 0.5, 0.0, 0.18], ["N", 0.6667, 0.3333, 0.18], ["N", 0.8333, 0.6667, 0.18], ["N", 0.8333, 0.1667, 0.18], ["Ga", 0.0, 0.5, 0.2217], ["Ga", 0.1667, 0.8333, 0.2217], ["Ga", 0.0, 0.0, 0.2217], ["Ga", 0.1667, 0.3333, 0.2217], ["Ga", 0.3333, 0.6667, 0.2217], ["Ga", 0.3333, 0.1667, 0.2217], ["Ga", 0.5, 0.5, 0.2217], ["Ga", 0.6667, 0.8333, 0.2217], ["Ga", 0.5, 0.0, 0.2217], ["Ga", 0.6667, 0.3333, 0.2217], ["Ga", 0.8333, 0.6667, 0.2217], ["Ga", 0.8333, 0.1667, 0.2217], ["N", 0.1667, 0.6667, 0.2354], ["N", 0.3333, 1.0, 0.2354], ["N", 0.1667, 0.1667, 0.2354], ["N", 0.3333, 0.5, 0.2354], ["N", 0.5, 0.8333, 0.2354], ["N", 0.5, 0.3333, 0.2354], ["N", 0.6667, 0.6667, 0.2354], ["N", 0.8333, 1.0, 0.2354], ["N", 0.6667, 0.1667, 0.2354], ["N", 0.8333, 0.5, 0.2354], ["N", 0.0, 0.8333, 0.2354], ["N", 1.0, 0.3333, 0.2354], ["H", 0.3333, 1.0, 0.2572], ["H", 0.1667, 0.1667, 0.2572], ["H", 0.3333, 0.5, 0.2572], ["H", 0.5, 0.8333, 0.2572], ["H", 0.6667, 0.6667, 0.2572], ["H", 0.6667, 0.1667, 0.2572], ["H", 0.8333, 0.5, 0.2572], ["H", 0.0, 0.8333, 0.2572], ["H", 1.0, 0.3333, 0.2572], ["O", 0.342, 0.6753, 0.9574], ["O", 0.2834, 0.0249, 0.8606], ["Zn", 0.999, 0.1682, 0.6593], ["O", 0.9964, 0.4949, 0.9609], ["Zr", 0.8728, 0.8786, 0.7724], ["O", 0.7845, 0.1388, 0.8415], ["O", 0.7198, 0.8272, 0.7436], ["O", 0.3316, 0.3411, 0.9168], ["Zn", 0.6743, 0.0035, 0.8728], ["O", 0.0572, 0.0083, 0.7475], ["O", 0.6928, 0.4324, 0.8028], ["Zn", 0.6643, 0.6723, 0.9449], ["Zr", 0.6942, 0.7119, 0.8833], ["Zn", 0.8345, 0.8253, 0.6593], ["O", 0.8628, 0.444, 0.8525], ["Zn", 0.9539, 0.2216, 0.7707], ["Zn", 0.0475, 0.8396, 0.7251], ["O", 0.7137, 0.8603, 0.8558], ["Zn", 0.9877, 0.0136, 0.8907], ["O", 0.0404, 0.0747, 0.8518], ["O", 0.985, 0.636, 0.8034], ["O", 0.1653, 0.331, 0.6393], ["O", 0.0203, 0.658, 0.911], ["Zn", 0.9341, 0.8894, 0.833], ["O", 0.0322, 0.1906, 0.911], ["O", 0.6597, 0.8307, 0.6401], ["Zn", 0.171, 0.1664, 0.9398], ["Zn", 0.8366, 0.3277, 0.6554], ["Zn", 0.1473, 0.4923, 0.6646], ["O", 0.5884, 0.3044, 0.7442], ["Zn", 0.2501, 0.1718, 0.8436], ["O", 0.9976, 0.0156, 0.9613], ["Zn", 0.7407, 0.7037, 0.7186], ["Zn", 0.6499, 0.4943, 0.6564], ["O", 0.9978, 0.9929, 0.6394], ["O", 0.3306, 0.6524, 0.7423], ["O", 0.164, 0.6931, 0.8617], ["Zr", 0.8472, 0.5146, 0.9335], ["O", 0.6766, 0.3455, 0.9586], ["Zn", 0.4734, 0.3316, 0.7185], ["Zn", 0.324, 0.8291, 0.6549], ["O", 0.3286, 0.3357, 0.7393], ["O", 0.4944, 0.3361, 0.6796], ["O", 0.181, 0.6765, 0.685], ["O", 0.1681, 0.4913, 0.9112], ["O", 0.1586, 0.8331, 0.9616], ["O", 0.1289, 0.9829, 0.9127], ["O", 0.8301, 0.6571, 0.6399], ["Zr", 0.1414, 0.8477, 0.8833], ["Zn", 0.8979, 0.2076, 0.7119], ["O", 0.8354, 0.1744, 0.9597], ["O", 0.6586, 0.6561, 0.6837], ["O", 0.6668, 0.8357, 0.9621], ["O", 0.7832, 0.7375, 0.8046], ["O", 0.9989, 0.5098, 0.639], ["Zr", 0.1733, 0.9983, 0.6658], ["O", 0.8674, 0.699, 0.7464], ["Zn", 0.8626, 0.6133, 0.8388], ["O", 0.1421, 0.2691, 0.7993], ["O", 0.3431, 0.1721, 0.96], ["O", 0.9768, 0.3277, 0.6804], ["O", 0.4912, 0.5077, 0.6373], ["Zn", 0.1593, 0.1019, 0.7856], ["Zn", 0.4163, 0.6711, 0.7795], ["O", 0.946, 0.7805, 0.8652], ["O", 0.8816, 0.3742, 0.9108], ["O", 0.8428, 0.6725, 0.9607], ["O", 0.3065, 0.9625, 0.6888], ["Zn", 0.1343, 0.8091, 0.7855], ["Zr", 0.5007, 0.3397, 0.9309], ["O", 0.4489, 0.5267, 0.7967], ["Zr", 0.481, 0.6528, 0.6656], ["O", 0.3266, 0.3593, 0.8552], ["Zn", 0.9904, 0.1995, 0.8312], ["Zn", 0.3221, 0.3277, 0.661], ["Zn", 0.5157, 0.8391, 0.9363], ["Zn", 0.0797, 0.5324, 0.8047], ["O", 0.084, 0.3793, 0.855], ["O", 0.8142, 0.1489, 0.6368], ["Zn", 0.1905, 0.6943, 0.9378], ["Zr", 0.3122, 0.7991, 0.7174], ["O", 0.0698, 0.2998, 0.7369], ["Zn", 0.6248, 0.1704, 0.7267], ["O", 0.3505, 0.1936, 0.8026], ["O", 0.1633, 0.839, 0.6368], ["O", 0.6771, 0.3394, 0.6388], ["O", 0.3095, 0.8852, 0.8052], ["Zn", 0.4068, 0.0543, 0.828], ["O", 0.5784, 0.1455, 0.8046], ["O", 0.497, 0.999, 0.6387], ["O", 0.1654, 0.3387, 0.9621], ["O", 0.4942, 0.8263, 0.6868], ["O", 0.4853, 0.9697, 0.7393], ["O", 0.5054, 0.4958, 0.9611], ["O", 0.3397, 0.6689, 0.6377], ["Zn", 0.3327, 0.7767, 0.8364], ["O", 0.4867, 0.9449, 0.8552], ["O", 0.3068, 0.868, 0.9113], ["O", 0.3269, 0.1514, 0.6385], ["Zn", 0.5316, 0.2729, 0.7824], ["Zn", 0.2771, 0.4469, 0.8266], ["O", 0.9943, 0.8247, 0.6857], ["Zn", 0.6493, 0.9468, 0.7473], ["O", 0.8338, 0.0254, 0.6868], ["Zn", 0.251, 0.4652, 0.7264], ["O", 0.6799, 0.5167, 0.9148], ["O", 0.6493, 0.1581, 0.6861], ["Zn", 0.5089, 0.1781, 0.6602], ["O", 0.5164, 0.1819, 0.9127], ["Zn", 0.3319, 0.3521, 0.7794], ["Zn", 0.1408, 0.1771, 0.7246], ["O", 0.873, 0.0389, 0.7941], ["Zn", 0.3563, 0.5262, 0.9333], ["O", 0.5616, 0.8614, 0.7891], ["Zn", 0.4664, 0.9673, 0.78], ["O", 0.2695, 0.6086, 0.8126], ["Zr", 0.0357, 0.5001, 0.8778], ["O", 0.1777, 0.8072, 0.7453], ["O", 0.838, 0.8525, 0.9131], ["O", 0.928, 0.3484, 0.7965], ["Zn", 0.4439, 0.0275, 0.8868], ["O", 0.5357, 0.675, 0.9118], ["Zr", 0.666, 0.0015, 0.6663], ["Zn", 0.0126, 0.6753, 0.6591], ["O", 0.7777, 0.1478, 0.7449], ["Zn", 0.8241, 0.5747, 0.7774], ["Zn", 0.9988, 0.8529, 0.9428], ["Zn", 0.6985, 0.945, 0.8183], ["Zn", 0.6539, 0.1514, 0.9375], ["O", 0.1656, 0.1588, 0.6852], ["Zr", 0.7682, 0.2958, 0.8213], ["Zn", 0.2023, 0.3385, 0.8855], ["O", 0.0526, 0.9183, 0.7998], ["O", 0.4983, 0.9967, 0.9605], ["Zr", 0.0107, 0.3289, 0.9368], ["O", 0.321, 0.4979, 0.6868], ["Zn", 0.6094, 0.5618, 0.8165], ["Zn", 0.3297, 0.996, 0.9437], ["O", 0.6748, 0.575, 0.8543], ["O", 0.667, 0.006, 0.9138], ["Zn", 0.8177, 0.9923, 0.9392]]}, "structure_after_r2scan": {"lattice_angstrom": [[9.567, 5.524, 0.0], [-9.567, 5.524, 0.0], [0.0, 0.0, 46.853]], "sites_fractional": [["Ga", 0.0008, 0.502, 0.5993], ["Ga", 0.166, 0.834, 0.5974], ["Ga", 0.9994, 0.9985, 0.5997], ["Ga", 0.166, 0.3326, 0.5998], ["Ga", 0.3336, 0.6657, 0.5982], ["Ga", 0.3322, 0.1644, 0.5991], ["Ga", 0.4975, 0.5005, 0.5979], ["Ga", 0.6657, 0.833, 0.5996], ["Ga", 0.4998, 0.0004, 0.5989], ["Ga", 0.6685, 0.3341, 0.5988], ["Ga", 0.8331, 0.6647, 0.5997], ["Ga", 0.8306, 0.1641, 0.5977], ["N", 0.1674, 0.6671, 0.5851], ["N", 0.3338, 0.0, 0.5848], ["N", 0.1658, 0.1654, 0.5857], ["N", 0.3307, 0.4984, 0.5847], ["N", 0.5008, 0.8339, 0.5852], ["N", 0.4995, 0.3329, 0.5858], ["N", 0.6673, 0.6673, 0.5856], ["N", 0.833, 0.9976, 0.5853], ["N", 0.6649, 0.1667, 0.5847], ["N", 0.834, 0.5004, 0.585], ["N", 0.9978, 0.832, 0.5852], ["N", 0.9992, 0.3334, 0.5857], ["Ga", 0.1667, 0.6665, 0.5435], ["Ga", 0.3338, 0.0003, 0.5434], ["Ga", 0.1664, 0.1666, 0.544], ["Ga", 0.3326, 0.4995, 0.5434], ["Ga", 0.5005, 0.8337, 0.5436], ["Ga", 0.4999, 0.333, 0.5438], ["Ga", 0.6673, 0.6672, 0.5439], ["Ga", 0.8334, 0.9993, 0.5437], ["Ga", 0.6662, 0.1667, 0.5434], ["Ga", 0.8336, 0.5003, 0.5436], ["Ga", 0.9992, 0.8332, 0.5437], ["Ga", 0.0004, 0.3338, 0.5439], ["N", 0.0, 0.5, 0.5298], ["N", 0.1667, 0.8333, 0.5298], ["N", 0.0, 0.0, 0.5298], ["N", 0.1667, 0.3333, 0.5298], ["N", 0.3333, 0.6667, 0.5298], ["N", 0.3333, 0.1667, 0.5298], ["N", 0.5, 0.5, 0.5298], ["N", 0.6667, 0.8333, 0.5298], ["N", 0.5, 0.0, 0.5298], ["N", 0.6667, 0.3333, 0.5298], ["N", 0.8333, 0.6667, 0.5298], ["N", 0.8333, 0.1667, 0.5298], ["Ga", 0.0, 0.5, 0.488], ["Ga", 0.1667, 0.8333, 0.488], ["Ga", 0.0, 0.0, 0.488], ["Ga", 0.1667, 0.3333, 0.488], ["Ga", 0.3333, 0.6667, 0.488], ["Ga", 0.3333, 0.1667, 0.488], ["Ga", 0.5, 0.5, 0.488], ["Ga", 0.6667, 0.8333, 0.488], ["Ga", 0.5, 0.0, 0.488], ["Ga", 0.6667, 0.3333, 0.488], ["Ga", 0.8333, 0.6667, 0.488], ["Ga", 0.8333, 0.1667, 0.488], ["N", 0.1667, 0.6667, 0.4743], ["N", 0.3333, 1.0, 0.4743], ["N", 0.1667, 0.1667, 0.4743], ["N", 0.3333, 0.5, 0.4743], ["N", 0.5, 0.8333, 0.4743], ["N", 0.5, 0.3333, 0.4743], ["N", 0.6667, 0.6667, 0.4743], ["N", 0.8333, 1.0, 0.4743], ["N", 0.6667, 0.1667, 0.4743], ["N", 0.8333, 0.5, 0.4743], ["N", 0.0, 0.8333, 0.4743], ["N", 1.0, 0.3333, 0.4743], ["Ga", 0.1667, 0.6667, 0.4325], ["Ga", 0.3333, 1.0, 0.4325], ["Ga", 0.1667, 0.1667, 0.4325], ["Ga", 0.3333, 0.5, 0.4325], ["Ga", 0.5, 0.8333, 0.4325], ["Ga", 0.5, 0.3333, 0.4325], ["Ga", 0.6667, 0.6667, 0.4325], ["Ga", 0.8333, 1.0, 0.4325], ["Ga", 0.6667, 0.1667, 0.4325], ["Ga", 0.8333, 0.5, 0.4325], ["Ga", 0.0, 0.8333, 0.4325], ["Ga", 1.0, 0.3333, 0.4325], ["N", 0.0, 0.5, 0.4189], ["N", 0.1667, 0.8333, 0.4189], ["N", 0.0, 0.0, 0.4189], ["N", 0.1667, 0.3333, 0.4189], ["N", 0.3333, 0.6667, 0.4189], ["N", 0.3333, 0.1667, 0.4189], ["N", 0.5, 0.5, 0.4189], ["N", 0.6667, 0.8333, 0.4189], ["N", 0.5, 0.0, 0.4189], ["N", 0.6667, 0.3333, 0.4189], ["N", 0.8333, 0.6667, 0.4189], ["N", 0.8333, 0.1667, 0.4189], ["Ga", 0.0, 0.5, 0.3771], ["Ga", 0.1667, 0.8333, 0.3771], ["Ga", 0.0, 0.0, 0.3771], ["Ga", 0.1667, 0.3333, 0.3771], ["Ga", 0.3333, 0.6667, 0.3771], ["Ga", 0.3333, 0.1667, 0.3771], ["Ga", 0.5, 0.5, 0.3771], ["Ga", 0.6667, 0.8333, 0.3771], ["Ga", 0.5, 0.0, 0.3771], ["Ga", 0.6667, 0.3333, 0.3771], ["Ga", 0.8333, 0.6667, 0.3771], ["Ga", 0.8333, 0.1667, 0.3771], ["N", 0.1667, 0.6667, 0.3635], ["N", 0.3333, 1.0, 0.3635], ["N", 0.1667, 0.1667, 0.3635], ["N", 0.3333, 0.5, 0.3635], ["N", 0.5, 0.8333, 0.3635], ["N", 0.5, 0.3333, 0.3635], ["N", 0.6667, 0.6667, 0.3635], ["N", 0.8333, 1.0, 0.3635], ["N", 0.6667, 0.1667, 0.3635], ["N", 0.8333, 0.5, 0.3635], ["N", 0.0, 0.8333, 0.3635], ["N", 1.0, 0.3333, 0.3635], ["H", 0.3333, 1.0, 0.3417], ["H", 0.1667, 0.1667, 0.3417], ["H", 0.3333, 0.5, 0.3417], ["H", 0.5, 0.8333, 0.3417], ["H", 0.6667, 0.6667, 0.3417], ["H", 0.6667, 0.1667, 0.3417], ["H", 0.8333, 0.5, 0.3417], ["H", 0.0, 0.8333, 0.3417], ["H", 1.0, 0.3333, 0.3417], ["Ga", 0.0017, 0.5013, 0.0007], ["Ga", 0.1656, 0.8336, 0.0005], ["Ga", 0.0004, 0.0046, 0.0005], ["Ga", 0.1693, 0.3359, 0.0012], ["Ga", 0.336, 0.6689, 0.9979], ["Ga", 0.3353, 0.1678, 0.9999], ["Ga", 0.5003, 0.4994, 0.0003], ["Ga", 0.6669, 0.8352, 0.0013], ["Ga", 0.5003, 0.9996, 0.9998], ["Ga", 0.6683, 0.335, 0.999], ["Ga", 0.8359, 0.6694, 0.0008], ["Ga", 0.8333, 0.1679, 0.0], ["N", 0.1694, 0.6675, 0.0132], ["N", 0.3339, 0.0008, 0.0135], ["N", 0.1698, 0.169, 0.0139], ["N", 0.3359, 0.504, 0.0134], ["N", 0.4989, 0.8332, 0.0137], ["N", 0.5022, 0.3336, 0.0135], ["N", 0.6677, 0.6671, 0.0137], ["N", 0.8334, 0.0028, 0.0141], ["N", 0.667, 0.1685, 0.0131], ["N", 0.8341, 0.5011, 0.0135], ["N", 0.0004, 0.8367, 0.014], ["N", 0.0001, 0.3338, 0.0139], ["Ga", 0.1677, 0.6668, 0.0551], ["Ga", 0.3336, 0.0003, 0.0552], ["Ga", 0.1674, 0.1669, 0.0555], ["Ga", 0.3339, 0.5013, 0.0552], ["Ga", 0.4992, 0.833, 0.0552], ["Ga", 0.5005, 0.3332, 0.0552], ["Ga", 0.6668, 0.6666, 0.0554], ["Ga", 0.8335, 0.0006, 0.0556], ["Ga", 0.6667, 0.167, 0.055], ["Ga", 0.8332, 0.4998, 0.0553], ["Ga", 0.0001, 0.8339, 0.0555], ["Ga", 0.9998, 0.3332, 0.0555], ["N", 0.0, 0.5, 0.0691], ["N", 0.1667, 0.8333, 0.0691], ["N", 0.0, 0.0, 0.0691], ["N", 0.1667, 0.3333, 0.0691], ["N", 0.3333, 0.6667, 0.0691], ["N", 0.3333, 0.1667, 0.0691], ["N", 0.5, 0.5, 0.0691], ["N", 0.6667, 0.8333, 0.0691], ["N", 0.5, 0.0, 0.0691], ["N", 0.6667, 0.3333, 0.0691], ["N", 0.8333, 0.6667, 0.0691], ["N", 0.8333, 0.1667, 0.0691], ["Ga", 0.0, 0.5, 0.1109], ["Ga", 0.1667, 0.8333, 0.1109], ["Ga", 0.0, 0.0, 0.1109], ["Ga", 0.1667, 0.3333, 0.1109], ["Ga", 0.3333, 0.6667, 0.1109], ["Ga", 0.3333, 0.1667, 0.1109], ["Ga", 0.5, 0.5, 0.1109], ["Ga", 0.6667, 0.8333, 0.1109], ["Ga", 0.5, 0.0, 0.1109], ["Ga", 0.6667, 0.3333, 0.1109], ["Ga", 0.8333, 0.6667, 0.1109], ["Ga", 0.8333, 0.1667, 0.1109], ["N", 0.1667, 0.6667, 0.1245], ["N", 0.3333, 1.0, 0.1245], ["N", 0.1667, 0.1667, 0.1245], ["N", 0.3333, 0.5, 0.1245], ["N", 0.5, 0.8333, 0.1245], ["N", 0.5, 0.3333, 0.1245], ["N", 0.6667, 0.6667, 0.1245], ["N", 0.8333, 1.0, 0.1245], ["N", 0.6667, 0.1667, 0.1245], ["N", 0.8333, 0.5, 0.1245], ["N", 0.0, 0.8333, 0.1245], ["N", 1.0, 0.3333, 0.1245], ["Ga", 0.1667, 0.6667, 0.1663], ["Ga", 0.3333, 1.0, 0.1663], ["Ga", 0.1667, 0.1667, 0.1663], ["Ga", 0.3333, 0.5, 0.1663], ["Ga", 0.5, 0.8333, 0.1663], ["Ga", 0.5, 0.3333, 0.1663], ["Ga", 0.6667, 0.6667, 0.1663], ["Ga", 0.8333, 1.0, 0.1663], ["Ga", 0.6667, 0.1667, 0.1663], ["Ga", 0.8333, 0.5, 0.1663], ["Ga", 0.0, 0.8333, 0.1663], ["Ga", 1.0, 0.3333, 0.1663], ["N", 0.0, 0.5, 0.18], ["N", 0.1667, 0.8333, 0.18], ["N", 0.0, 0.0, 0.18], ["N", 0.1667, 0.3333, 0.18], ["N", 0.3333, 0.6667, 0.18], ["N", 0.3333, 0.1667, 0.18], ["N", 0.5, 0.5, 0.18], ["N", 0.6667, 0.8333, 0.18], ["N", 0.5, 0.0, 0.18], ["N", 0.6667, 0.3333, 0.18], ["N", 0.8333, 0.6667, 0.18], ["N", 0.8333, 0.1667, 0.18], ["Ga", 0.0, 0.5, 0.2217], ["Ga", 0.1667, 0.8333, 0.2217], ["Ga", 0.0, 0.0, 0.2217], ["Ga", 0.1667, 0.3333, 0.2217], ["Ga", 0.3333, 0.6667, 0.2217], ["Ga", 0.3333, 0.1667, 0.2217], ["Ga", 0.5, 0.5, 0.2217], ["Ga", 0.6667, 0.8333, 0.2217], ["Ga", 0.5, 0.0, 0.2217], ["Ga", 0.6667, 0.3333, 0.2217], ["Ga", 0.8333, 0.6667, 0.2217], ["Ga", 0.8333, 0.1667, 0.2217], ["N", 0.1667, 0.6667, 0.2354], ["N", 0.3333, 1.0, 0.2354], ["N", 0.1667, 0.1667, 0.2354], ["N", 0.3333, 0.5, 0.2354], ["N", 0.5, 0.8333, 0.2354], ["N", 0.5, 0.3333, 0.2354], ["N", 0.6667, 0.6667, 0.2354], ["N", 0.8333, 1.0, 0.2354], ["N", 0.6667, 0.1667, 0.2354], ["N", 0.8333, 0.5, 0.2354], ["N", 0.0, 0.8333, 0.2354], ["N", 1.0, 0.3333, 0.2354], ["H", 0.3333, 1.0, 0.2572], ["H", 0.1667, 0.1667, 0.2572], ["H", 0.3333, 0.5, 0.2572], ["H", 0.5, 0.8333, 0.2572], ["H", 0.6667, 0.6667, 0.2572], ["H", 0.6667, 0.1667, 0.2572], ["H", 0.8333, 0.5, 0.2572], ["H", 0.0, 0.8333, 0.2572], ["H", 1.0, 0.3333, 0.2572], ["O", 0.3412, 0.6743, 0.9573], ["O", 0.2813, 0.0215, 0.8606], ["Zn", 0.0008, 0.1681, 0.6595], ["O", 0.9969, 0.4956, 0.9609], ["Zr", 0.8694, 0.8728, 0.7726], ["O", 0.7815, 0.136, 0.8415], ["O", 0.7161, 0.8208, 0.7438], ["O", 0.3299, 0.3399, 0.9166], ["Zn", 0.6746, 0.0001, 0.8732], ["O", 0.0535, 0.0045, 0.748], ["O", 0.6896, 0.4277, 0.8029], ["Zn", 0.6634, 0.6703, 0.9448], ["Zr", 0.6946, 0.7104, 0.8832], ["Zn", 0.8359, 0.8254, 0.6598], ["O", 0.8595, 0.4428, 0.8527], ["Zn", 0.9531, 0.2191, 0.7707], ["Zn", 0.0451, 0.8353, 0.7255], ["O", 0.7148, 0.8582, 0.8554], ["Zn", 0.9867, 0.0148, 0.8908], ["O", 0.0373, 0.0733, 0.8518], ["O", 0.9836, 0.6292, 0.8032], ["O", 0.1666, 0.3306, 0.6391], ["O", 0.0164, 0.6553, 0.9109], ["Zn", 0.9275, 0.8875, 0.8333], ["O", 0.0294, 0.1905, 0.9111], ["O", 0.6597, 0.8324, 0.6399], ["Zn", 0.1708, 0.1667, 0.9398], ["Zn", 0.838, 0.3293, 0.6553], ["Zn", 0.1494, 0.4925, 0.6646], ["O", 0.5887, 0.3018, 0.7445], ["Zn", 0.2471, 0.168, 0.8439], ["O", 0.9975, 0.0157, 0.9613], ["Zn", 0.7389, 0.6988, 0.7187], ["Zn", 0.6523, 0.4962, 0.6564], ["O", 0.9987, 0.9925, 0.6395], ["O", 0.3314, 0.6504, 0.7422], ["O", 0.1604, 0.691, 0.8617], ["Zr", 0.8451, 0.5131, 0.9338], ["O", 0.6751, 0.3423, 0.9586], ["Zn", 0.4766, 0.3312, 0.7184], ["Zn", 0.3275, 0.8302, 0.6554], ["O", 0.33, 0.333, 0.7391], ["O", 0.497, 0.3385, 0.6795], ["O", 0.1841, 0.6772, 0.6851], ["O", 0.166, 0.4911, 0.9115], ["O", 0.157, 0.8317, 0.9613], ["O", 0.1272, 0.9822, 0.9124], ["O", 0.8321, 0.6581, 0.6396], ["Zr", 0.1378, 0.8454, 0.8833], ["Zn", 0.9018, 0.2081, 0.7117], ["O", 0.835, 0.1735, 0.9597], ["O", 0.663, 0.6601, 0.6832], ["O", 0.6666, 0.8343, 0.9621], ["O", 0.7844, 0.7294, 0.8049], ["O", 0.0013, 0.5106, 0.6389], ["Zr", 0.1751, 0.9979, 0.6663], ["O", 0.8655, 0.6938, 0.7463], ["Zn", 0.8605, 0.6128, 0.8382], ["O", 0.1399, 0.2675, 0.7991], ["O", 0.3418, 0.1699, 0.9598], ["O", 0.9783, 0.328, 0.6801], ["O", 0.4932, 0.51, 0.6372], ["Zn", 0.1533, 0.0978, 0.7861], ["Zn", 0.416, 0.6695, 0.7797], ["O", 0.9436, 0.7782, 0.8652], ["O", 0.8788, 0.3717, 0.9113], ["O", 0.8422, 0.672, 0.9606], ["O", 0.3073, 0.9628, 0.6894], ["Zn", 0.1321, 0.806, 0.7863], ["Zr", 0.4984, 0.3374, 0.9306], ["O", 0.4487, 0.5233, 0.7962], ["Zr", 0.4829, 0.6541, 0.6656], ["O", 0.323, 0.3554, 0.8554], ["Zn", 0.9877, 0.1985, 0.8313], ["Zn", 0.3228, 0.3286, 0.6615], ["Zn", 0.5156, 0.8385, 0.9366], ["Zn", 0.0788, 0.5266, 0.8054], ["O", 0.081, 0.3788, 0.8553], ["O", 0.8144, 0.1497, 0.6367], ["Zn", 0.1881, 0.6916, 0.9376], ["Zr", 0.312, 0.7983, 0.7178], ["O", 0.0714, 0.2975, 0.737], ["Zn", 0.6263, 0.1689, 0.7269], ["O", 0.3452, 0.1885, 0.8024], ["O", 0.1663, 0.8403, 0.637], ["O", 0.6779, 0.3397, 0.6386], ["O", 0.3086, 0.8804, 0.8053], ["Zn", 0.4026, 0.0502, 0.8279], ["O", 0.575, 0.1417, 0.805], ["O", 0.4986, 1.0, 0.6386], ["O", 0.1656, 0.3382, 0.962], ["O", 0.4946, 0.8274, 0.6865], ["O", 0.4867, 0.9682, 0.7394], ["O", 0.5048, 0.4941, 0.9609], ["O", 0.3418, 0.669, 0.6376], ["Zn", 0.3307, 0.7723, 0.8369], ["O", 0.4861, 0.9403, 0.8556], ["O", 0.3039, 0.8653, 0.9112], ["O", 0.3274, 0.1507, 0.6387], ["Zn", 0.5271, 0.268, 0.7825], ["Zn", 0.2787, 0.4453, 0.8267], ["O", 0.9968, 0.8235, 0.6859], ["Zn", 0.6504, 0.9447, 0.7469], ["O", 0.8346, 0.0259, 0.6868], ["Zn", 0.252, 0.4629, 0.7262], ["O", 0.6783, 0.514, 0.915], ["O", 0.6511, 0.1602, 0.686], ["Zn", 0.5108, 0.1798, 0.6603], ["O", 0.5143, 0.1798, 0.9125], ["Zn", 0.3288, 0.3489, 0.779], ["Zn", 0.1419, 0.1735, 0.7249], ["O", 0.8704, 0.0332, 0.7942], ["Zn", 0.3559, 0.5256, 0.9332], ["O", 0.5626, 0.8594, 0.7889], ["Zn", 0.4649, 0.9626, 0.7801], ["O", 0.2701, 0.6054, 0.8128], ["Zr", 0.0311, 0.4984, 0.878], ["O", 0.1773, 0.8059, 0.7457], ["O", 0.838, 0.8523, 0.9131], ["O", 0.9243, 0.3424, 0.7971], ["Zn", 0.4429, 0.0237, 0.887], ["O", 0.5355, 0.6742, 0.9116], ["Zr", 0.6671, 0.0032, 0.6664], ["Zn", 0.0147, 0.6758, 0.6592], ["O", 0.7795, 0.1452, 0.7444], ["Zn", 0.8224, 0.5705, 0.7775], ["Zn", 0.9973, 0.8528, 0.9427], ["Zn", 0.6957, 0.9489, 0.8184], ["Zn", 0.6535, 0.1516, 0.9376], ["O", 0.1671, 0.159, 0.6853], ["Zr", 0.7642, 0.2939, 0.8216], ["Zn", 0.199, 0.3383, 0.8855], ["O", 0.0488, 0.914, 0.8003], ["O", 0.4976, 0.9956, 0.9604], ["Zr", 0.0098, 0.3288, 0.937], ["O", 0.323, 0.4972, 0.6866], ["Zn", 0.607, 0.5568, 0.8167], ["Zn", 0.3288, 0.994, 0.9436], ["O", 0.671, 0.571, 0.8547], ["O", 0.6666, 0.0055, 0.9141], ["Zn", 0.8172, 0.9919, 0.9395]]}, "definitions": "The barrier for holes is the channel's valence edge less the insulator's, and that for electrons is the insulator's conduction edge less the channel's. By our own rule, the glass's valence edge passes over one filled level for every 20 anions, which in oxides usually puts it 0.2 to 0.7 eV under the highest, and with nitrogen can put it further. Its conduction edge passes over up to as many empty levels that are spread over fewer than ten atoms.", "run_times": ["r²SCAN and HSE06 on the channel's crystal (4 atoms): 11 s on 16 vCPUs (Intel Xeon).", "melt, quench and vibrations of the glass with PET-MAD, 6 runs (132 atoms): 3,112 to 4,442 s each on 4 vCPUs (AMD EPYC).", "r²SCAN relaxation of the glass in the DFT code, 6 runs (132 atoms): 168 to 598 s each on 16 vCPUs (AMD EPYC).", "levels of the glass in the DFT code, once with HSE06 and twice with dielectric-dependent PBE0, 6 runs (132 atoms): 470 to 1,193 s each on 16 vCPUs (AMD EPYC, Intel Xeon).", "melt and quench of the insulator on the channel with PET-MAD, 10 runs (309 atoms): 808 to 10,649 s each on 16 vCPUs (AMD EPYC, Intel Xeon).", "r²SCAN relaxation of the stack in the DFT code, 10 runs (399 atoms): 396 to 1,175 s each on 16 vCPUs (AMD EPYC, Intel Xeon)."]}